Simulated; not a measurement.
{"material": "β-AlGaO₃/β-Al₀.₂₅Ga₁.₇₅O₃ on β-Al₁.₂₅Ga₀.₇₅O₃(001)", "family": "junctions of β-Ga₂O₃'s alloys", "design": {"substrate": "beta-Al1.25Ga0.75O3", "face": "001", "first": "beta-AlGaO3", "second": "beta-Al0.25Ga1.75O3"}, "junction": "β-AlGaO₃/β-Al₀.₂₅Ga₁.₇₅O₃ on β-Al₁.₂₅Ga₀.₇₅O₃(001)", "structure": "β-gallia", "substrate": "β-Al₁.₂₅Ga₀.₇₅O₃", "face": "(001)", "method": {"program": "dft", "version": "0.2.0 for most permittivities and relaxations of superlattices", "settings": "PAW at 520 eV. Each layer is relaxed in r²SCAN as a strained bulk crystal. Its band edges are those of a dielectric-dependent hybrid, which is PBE0 with its share of exact exchange set once to the inverse of the layer's electronic permittivity in r²SCAN. r²SCAN adds the shifts from a finer k-mesh and from spin–orbit coupling. The potentials at the atoms of an r²SCAN superlattice line up the two layers, whose middles are held while the interfaces relax, and the barriers are the mean of its two interfaces'."}, "check_against_measurements": {"summary": "The barrier for electrons was compared with 10 measured junctions of β-(Al,Ga)₂O₃ on β-Ga₂O₃ (Bhuiyan et al., 2020, 2021 and 2023; Wakabayashi et al., 2018), each a valence offset from photoemission plus measured gaps, with up to 52% Al, which was rounded to eighths. Its mean error was 0.07 eV in a value and 0.12 eV in a change between two junctions, but nine of the ten come from one laboratory and are uncertain by 0.15 to 0.2 eV, and four are on (100), which isn't offered here since its calculated value depends by up to 0.2 eV on where the alloy's cell is cut. The barrier for holes, on which the type of alignment rests, failed its check, and the face's effect, alloys with In or more Al, other substrates and the gaps are unchecked.", "properties": {"barrier for electrons": {"bar": "met", "least_change_taken_as_resolved": "0.2 eV"}}, "failed": {"barrier for holes": "an error in a change of 0.133 eV, against a bar of 0.06 and 0.125 for predicting no change"}}, "warnings": "An alloy is one small ordered cell, the interfaces are undoped, and the atoms don't vibrate. Whether a layer could be grown, or would relax its strain, separate or take another structure, is untested.", "definitions": "The barrier for electrons is the second layer's conduction edge less the first's, and that for holes is the first's valence edge less the second's. Of the four methods, the last is the result, and the only one that the check against measurements speaks of. The substrate only sets the lattice in the plane. Strain is positive under tension, against a lattice that in an alloy is interpolated linearly between calculated ones.", "barriers_from_the_first_layer_into_the_second_eV": {"r²SCAN": {"electrons": -0.733, "holes": 0.114}, "HSE06": {"electrons": -0.705, "holes": 0.076}, "dielectric-dependent hybrid": {"electrons": -0.807, "holes": -0.109}, "that hybrid with spin–orbit coupling": {"electrons": -0.807, "holes": -0.109}}, "calculated_alignment": "straddling (type I)", "layers": [{"material": "β-AlGaO₃", "is_an_ordered_model_of_an_alloy": true, "strains_along_the_cell_vectors_in_the_plane_percent": [-0.47, -0.54], "principal_strains_in_the_plane_percent": [-0.54, -0.47], "strain_along_the_growth_percent": 0.1, "mean_bonds_A": {"Al–O": 1.926, "Ga–O in tetrahedra": 1.839}, "electronic_permittivity_r2scan": 3.34, "share_of_exact_exchange": 0.299, "orbitals_of_the_edges_r2scan": {"valence": {"O 2p": 0.982, "Ga 4p": 0.007}, "conduction": {"O 2s": 0.31, "O 2p": 0.059, "Al 3s": 0.194, "Ga 4s": 0.426, "Ga 4p": 0.009}}, "gap_eV": {"r²SCAN": 3.998, "HSE06": 5.149, "dielectric-dependent hybrid": 6.409, "that hybrid with spin–orbit coupling": 6.41}, "structure_before_relaxing_A": {"symbols": ["O", "O", "O", "O", "O", "O", "O", "O", "O", "O", "O", "O", "Al", "Al", "Al", "Al", "Ga", "Ga", "Ga", "Ga"], "cell": [[11.975, 0.0, 0.0], [0.0, 2.958, 0.0], [-1.379628, 0.0, 5.562742]], "positions": [[1.824116, 0.0, 0.611902], [7.811616, 1.479, 0.611902], [5.585036, 0.0, 1.429625], [11.572536, 1.479, 1.429625], [9.300428, 0.0, 2.430918], [3.312928, 1.479, 2.430918], [1.294945, 0.0, 3.131823], [7.282445, 1.479, 3.131823], [5.010337, 0.0, 4.133117], [-0.977163, 1.479, 4.133117], [8.771256, 0.0, 4.95084], [2.783756, 1.479, 4.95084], [7.470297, 0.0, 1.746701], [1.482797, 1.479, 1.746701], [3.125075, 0.0, 3.816041], [9.112575, 1.479, 3.816041], [10.614426, 0.0, 1.140362], [4.626926, 1.479, 1.140362], [-0.019054, 0.0, 4.42238], [5.968446, 1.479, 4.42238]]}, "structure_after_relaxing_A": {"symbols": ["O", "O", "O", "O", "O", "O", "O", "O", "O", "O", "O", "O", "Al", "Al", "Al", "Al", "Ga", "Ga", "Ga", "Ga"], "cell": [[11.975, 0.0, 0.0], [0.0, 2.958, 0.0], [-1.411273, 0.0, 5.551564]], "positions": [[1.812651, -0.0, 0.653292], [7.800151, 1.479, 0.653292], [5.634021, -0.0, 1.436969], [11.621521, 1.479, 1.436969], [9.260085, -0.0, 2.437748], [3.272585, 1.479, 2.437748], [1.303642, -0.0, 3.113816], [7.291142, 1.479, 3.113816], [4.929706, -0.0, 4.114595], [-1.057794, 1.479, 4.114595], [8.751076, -0.0, 4.898272], [2.763576, 1.479, 4.898272], [7.455206, -0.0, 1.768214], [1.467706, 1.479, 1.768214], [3.108521, -0.0, 3.78335], [9.096021, 1.479, 3.78335], [10.589857, -0.0, 1.125178], [4.602357, 1.479, 1.125178], [-0.02613, -0.0, 4.426386], [5.96137, 1.479, 4.426386]]}}, {"material": "β-Al₀.₂₅Ga₁.₇₅O₃", "is_an_ordered_model_of_an_alloy": true, "strains_along_the_cell_vectors_in_the_plane_percent": [-1.83, -2.15], "principal_strains_in_the_plane_percent": [-2.15, -1.83], "strain_along_the_growth_percent": 1.29, "mean_bonds_A": {"Al–O": 1.924, "Ga–O": 1.977, "Ga–O in tetrahedra": 1.835}, "electronic_permittivity_r2scan": 3.65, "share_of_exact_exchange": 0.274, "orbitals_of_the_edges_r2scan": {"valence": {"O 2p": 0.985, "Ga 3d": 0.007}, "conduction": {"O 2s": 0.319, "O 2p": 0.028, "Al 3s": 0.037, "Ga 4s": 0.596, "Ga 4p": 0.02}}, "gap_eV": {"r²SCAN": 3.379, "HSE06": 4.52, "dielectric-dependent hybrid": 5.493, "that hybrid with spin–orbit coupling": 5.494}, "structure_before_relaxing_A": {"symbols": ["O", "O", "O", "O", "O", "O", "O", "O", "O", "O", "O", "O", "Al", "Ga", "Ga", "Ga", "Ga", "Ga", "Ga", "Ga"], "cell": [[11.975, 0.0, 0.0], [0.0, 2.958, 0.0], [-1.400623, 0.0, 5.685177]], "positions": [[1.821807, 0.0, 0.625369], [7.809307, 1.479, 0.625369], [5.57964, 0.0, 1.46109], [11.56714, 1.479, 1.46109], [9.291253, 0.0, 2.484422], [3.303753, 1.479, 2.484422], [1.283124, 0.0, 3.200755], [7.270624, 1.479, 3.200755], [4.994737, 0.0, 4.224086], [-0.992763, 1.479, 4.224086], [8.752571, 0.0, 5.059808], [2.765071, 1.479, 5.059808], [7.463705, 0.0, 1.785146], [1.476205, 1.479, 1.785146], [3.110673, 0.0, 3.900031], [9.098173, 1.479, 3.900031], [10.610122, 0.0, 1.165461], [4.622622, 1.479, 1.165461], [-0.035745, 0.0, 4.519716], [5.951755, 1.479, 4.519716]]}, "structure_after_relaxing_A": {"symbols": ["O", "O", "O", "O", "O", "O", "O", "O", "O", "O", "O", "O", "Al", "Ga", "Ga", "Ga", "Ga", "Ga", "Ga", "Ga"], "cell": [[11.975, 0.0, 0.0], [0.0, 2.958, 0.0], [-1.386827, 0.0, 5.689284]], "positions": [[1.863444, 0.0, 0.629635], [7.820184, 1.479, 0.693454], [5.641169, 0.0, 1.44975], [11.549859, 1.479, 1.423872], [9.25295, 0.0, 2.465221], [3.340559, 1.479, 2.50026], [1.286133, 0.0, 3.191131], [7.251416, 1.479, 3.143126], [5.039368, 0.0, 4.272608], [-0.998859, 1.479, 4.242609], [8.669981, 0.0, 5.03631], [2.748751, 1.479, 5.071397], [7.442525, 0.0, 1.812293], [1.460413, 1.479, 1.801434], [3.16997, 0.0, 3.897756], [9.108569, 1.479, 3.858769], [10.5314, 0.0, 1.117574], [4.62007, 1.479, 1.150041], [0.024389, 0.0, 4.549857], [6.059441, 1.479, 4.585747]]}}], "superlattice": {"thicknesses_A": {"β-Al₀.₂₅Ga₁.₇₅O₃": 14.2, "β-AlGaO₃": 13.9}, "atoms_held": [1, 4, 7, 10, 13, 16, 19, 21, 23, 25, 26, 28, 31, 34, 37, 39, 41, 44, 46, 48, 51, 53, 54, 56, 58, 60, 63, 66, 69, 72, 75, 78, 80, 82, 85, 88, 91, 93, 95, 98], "structure_before_relaxing_A": {"symbols": ["O", "O", "O", "O", "O", "O", "O", "O", "O", "O", "O", "O", "O", "O", "O", "O", "O", "O", "O", "O", "O", "O", "O", "O", "O", "O", "O", "O", "O", "O", "Al", "Al", "Al", "Ga", "Ga", "Ga", "Ga", "Ga", "Ga", "Ga", "Ga", "Ga", "Ga", "Ga", "Ga", "Ga", "Ga", "Ga", "Ga", "Ga", "O", "O", "O", "O", "O", "O", "O", "O", "O", "O", "O", "O", "O", "O", "O", "O", "O", "O", "O", "O", "O", "O", "O", "O", "O", "O", "O", "O", "O", "O", "Al", "Al", "Al", "Al", "Al", "Al", "Al", "Al", "Al", "Al", "Ga", "Ga", "Ga", "Ga", "Ga", "Ga", "Ga", "Ga", "Ga", "Ga"], "cell": [[11.975, 0.0, 0.0], [0.0, 2.958, 0.0], [4.97975, 0.0, 28.10212]], "positions": [[1.863444, 0.0, 0.629635], [12.451617, 0.0, 6.318919], [11.06479, 0.0, 12.008203], [7.820184, 1.479, 0.693454], [6.433357, 1.479, 6.382738], [5.04653, 1.479, 12.072022], [5.641169, 0.0, 1.44975], [4.254342, 0.0, 7.139034], [2.867515, 0.0, 12.828318], [11.549859, 1.479, 1.423872], [10.163032, 1.479, 7.113156], [8.776205, 1.479, 12.80244], [9.25295, 0.0, 2.465221], [7.866123, 0.0, 8.154505], [6.479296, 0.0, 13.843789], [3.340559, 1.479, 2.50026], [1.953732, 1.479, 8.189544], [12.541905, 1.479, 13.878828], [1.286133, 0.0, 3.191131], [11.874306, 0.0, 8.880415], [7.251416, 1.479, 3.143126], [5.864589, 1.479, 8.83241], [5.039368, 0.0, 4.272608], [3.652541, 0.0, 9.961892], [10.976141, 1.479, 4.242609], [9.589314, 1.479, 9.931893], [8.669981, 0.0, 5.03631], [7.283154, 0.0, 10.725594], [2.748751, 1.479, 5.071397], [13.336924, 1.479, 10.760681], [7.442525, 0.0, 1.812293], [6.055698, 0.0, 7.501577], [4.668871, 0.0, 13.190861], [1.460413, 1.479, 1.801434], [12.048586, 1.479, 7.490718], [10.661759, 1.479, 13.180002], [3.16997, 0.0, 3.897756], [1.783143, 0.0, 9.58704], [9.108569, 1.479, 3.858769], [7.721742, 1.479, 9.548053], [10.5314, 0.0, 1.117574], [9.144573, 0.0, 6.806858], [7.757746, 0.0, 12.496142], [4.62007, 1.479, 1.150041], [3.233243, 1.479, 6.839325], [13.821416, 1.479, 12.528609], [11.999389, 0.0, 4.549857], [10.612562, 0.0, 10.239141], [6.059441, 1.479, 4.585747], [4.672614, 1.479, 10.275031], [9.614947, 0.0, 17.652284], [8.203674, 0.0, 23.203848], [3.627447, 1.479, 17.652284], [14.191174, 1.479, 23.203848], [13.436317, 0.0, 18.435961], [12.025044, 0.0, 23.987525], [7.448817, 1.479, 18.435961], [6.037544, 1.479, 23.987525], [5.087381, 0.0, 19.43674], [15.651108, 0.0, 24.988304], [11.074881, 1.479, 19.43674], [9.663608, 1.479, 24.988304], [10.517211, 0.0, 14.561244], [9.105938, 0.0, 20.112808], [7.694665, 0.0, 25.664372], [4.529711, 1.479, 14.561244], [15.093438, 1.479, 20.112808], [13.682165, 1.479, 25.664372], [14.143275, 0.0, 15.562023], [12.732002, 0.0, 21.113587], [11.320729, 0.0, 26.665151], [8.155775, 1.479, 15.562023], [6.744502, 1.479, 21.113587], [5.333229, 1.479, 26.665151], [5.989645, 0.0, 16.3457], [4.578372, 0.0, 21.897264], [15.142099, 0.0, 27.448828], [11.977145, 1.479, 16.3457], [10.565872, 1.479, 21.897264], [9.154599, 1.479, 27.448828], [15.257502, 0.0, 18.767206], [13.846229, 0.0, 24.31877], [9.270002, 1.479, 18.767206], [7.858729, 1.479, 24.31877], [12.32209, 0.0, 15.230778], [10.910817, 0.0, 20.782342], [9.499544, 0.0, 26.333906], [6.33459, 1.479, 15.230778], [4.923317, 1.479, 20.782342], [15.487044, 1.479, 26.333906], [6.417153, 0.0, 18.12417], [5.00588, 0.0, 23.675734], [12.404653, 1.479, 18.12417], [10.99338, 1.479, 23.675734], [9.187439, 0.0, 15.873814], [7.776166, 0.0, 21.425378], [6.364893, 0.0, 26.976942], [3.199939, 1.479, 15.873814], [13.763666, 1.479, 21.425378], [12.352393, 1.479, 26.976942]]}, "structure_after_relaxing_A": {"symbols": ["O", "O", "O", "O", "O", "O", "O", "O", "O", "O", "O", "O", "O", "O", "O", "O", "O", "O", "O", "O", "O", "O", "O", "O", "O", "O", "O", "O", "O", "O", "Al", "Al", "Al", "Ga", "Ga", "Ga", "Ga", "Ga", "Ga", "Ga", "Ga", "Ga", "Ga", "Ga", "Ga", "Ga", "Ga", "Ga", "Ga", "Ga", "O", "O", "O", "O", "O", "O", "O", "O", "O", "O", "O", "O", "O", "O", "O", "O", "O", "O", "O", "O", "O", "O", "O", "O", "O", "O", "O", "O", "O", "O", "Al", "Al", "Al", "Al", "Al", "Al", "Al", "Al", "Al", "Al", "Ga", "Ga", "Ga", "Ga", "Ga", "Ga", "Ga", "Ga", "Ga", "Ga"], "cell": [[11.975, 0.0, 0.0], [0.0, 2.958, 0.0], [4.97975, 0.0, 28.10212]], "positions": [[1.863214, -0.0, 0.625061], [12.451617, 0.0, 6.318919], [11.06621, 0.0, 12.00605], [7.802584, 1.479, 0.684861], [6.433357, 1.479, 6.382738], [5.056588, 1.479, 12.073321], [5.634227, -0.0, 1.4553], [4.254342, 0.0, 7.139034], [2.87707, 0.0, 12.83332], [11.552527, 1.479, 1.451702], [10.163032, 1.479, 7.113156], [8.775988, 1.479, 12.793643], [9.24869, 0.0, 2.457405], [7.866123, 0.0, 8.154505], [6.479811, 0.0, 13.872361], [3.340313, 1.479, 2.495115], [1.953732, 1.479, 8.189544], [12.534163, 1.479, 13.892838], [1.289724, 0.0, 3.194981], [11.874306, 0.0, 8.880415], [7.250983, 1.479, 3.142903], [5.864589, 1.479, 8.83241], [5.038817, -0.0, 4.2755], [3.652541, 0.0, 9.961892], [10.973666, 1.479, 4.248698], [9.589314, 1.479, 9.931893], [8.669981, 0.0, 5.03631], [7.281804, 0.0, 10.72917], [2.748751, 1.479, 5.071397], [13.341191, 1.479, 10.766501], [7.435714, 0.0, 1.812809], [6.055698, 0.0, 7.501577], [4.685338, 0.0, 13.19042], [1.461996, 1.479, 1.802907], [12.048586, 1.479, 7.490718], [10.66002, 1.479, 13.17276], [3.170598, -0.0, 3.896159], [1.783143, 0.0, 9.58704], [9.108421, 1.479, 3.855949], [7.721742, 1.479, 9.548053], [10.541155, 0.0, 1.119072], [9.144573, 0.0, 6.806858], [7.746273, 0.0, 12.50499], [4.614977, 1.479, 1.137666], [3.233243, 1.479, 6.839325], [13.817402, 1.479, 12.537756], [11.999389, 0.0, 4.549857], [10.61102, 0.0, 10.23649], [6.059441, 1.479, 4.585747], [4.673252, 1.479, 10.274135], [9.60846, -0.0, 17.649067], [8.203674, 0.0, 23.203848], [3.631836, 1.479, 17.651969], [14.191174, 1.479, 23.203848], [13.436317, 0.0, 18.435961], [12.023381, 0.0, 23.984607], [7.448817, 1.479, 18.435961], [6.037915, 1.479, 23.993742], [5.087381, 0.0, 19.43674], [15.649989, -0.0, 24.987246], [11.074881, 1.479, 19.43674], [9.667378, 1.479, 24.992701], [10.515806, 0.0, 14.5796], [9.105938, 0.0, 20.112808], [7.698164, -0.0, 25.665227], [4.519747, 1.479, 14.539219], [15.093438, 1.479, 20.112808], [13.676062, 1.479, 25.663822], [14.157794, 0.0, 15.560004], [12.732002, 0.0, 21.113587], [11.332983, -0.0, 26.676946], [8.148837, 1.479, 15.537757], [6.744502, 1.479, 21.113587], [5.321936, 1.479, 26.675433], [5.986796, 0.0, 16.335943], [4.578372, 0.0, 21.897264], [15.11972, -0.0, 27.439149], [11.988499, 1.479, 16.342623], [10.565872, 1.479, 21.897264], [9.170218, 1.479, 27.457162], [15.257502, 0.0, 18.767206], [13.840838, -0.0, 24.320337], [9.270002, 1.479, 18.767206], [7.863735, 1.479, 24.321219], [12.338753, 0.0, 15.227014], [10.910817, 0.0, 20.782342], [9.509758, 0.0, 26.345257], [6.325018, 1.479, 15.21278], [4.923317, 1.479, 20.782342], [15.476818, 1.479, 26.328527], [6.414281, -0.0, 18.118697], [5.00588, 0.0, 23.675734], [12.405669, 1.479, 18.122308], [10.99338, 1.479, 23.675734], [9.172004, -0.0, 15.873347], [7.776166, 0.0, 21.425378], [6.35971, -0.0, 26.963553], [3.208376, 1.479, 15.870995], [13.763666, 1.479, 21.425378], [12.36271, 1.479, 27.002671]]}}, "run_times": ["r²SCAN relaxation of a strained layer in the DFT code, 2 runs (20 atoms): 14 to 34 s each on 16 vCPUs (AMD EPYC).", "r²SCAN bands and permittivity of a strained layer in the DFT code, 2 runs (20 atoms): 155 to 157 s each on 16 vCPUs (AMD EPYC, Intel Xeon).", "r²SCAN, HSE06, dielectric-dependent hybrid and spin–orbit levels of a strained layer in the DFT code, 2 runs (20 atoms): 48 to 85 s each on 16 vCPUs (AMD EPYC).", "r²SCAN relaxation of the superlattice (100 atoms): 91 s on 16 vCPUs (AMD EPYC)."]}